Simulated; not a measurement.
{"formula": "ZnS", "space_group": "P6_3mc", "property": "the elastic constants, and the bulk, shear and Young's moduli", "method": {"name": "small strains, starting from the crystal as relaxed in vdW-DF3-opt2", "program": "VASP 6.6.1", "run_in": "vdW-DF3-opt2", "as_run": ["VASP strained the relaxed crystal, in vdW-DF3-opt2."], "in_general": "The cell is strained slightly along each independent direction, its atoms are relaxed, and the elastic constants are read from the stresses, in the ground state's own method and magnetic order. The moduli are Hill's means for a dense polycrystal at 0 K. They say how a perfect crystal gives at first, and nothing of when it yields or breaks. Our DFT code, VASP or ABINIT gives the forces and stresses, and our own scripts fit the constants to them. Outside our DFT code they also relax the atoms, and they correct VASP's stress for its cutoff."}, "notes": ["VASP strained the relaxed crystal, in vdW-DF3-opt2."], "structure": {"cell": {"a": 3.811, "c": 6.261}, "sites": [["Zn", "2b", "1/3", "2/3", 0], ["S", "2b", "1/3", "2/3", 0.3738]], "relaxed_in": "vdW-DF3-opt2", "starting_structure": "a measured one from the Crystallography Open Database"}, "values": {"bulk_modulus_in_GPa": 74, "shear_modulus_in_GPa": 33, "Young's_modulus_in_GPa": 85}, "notes_on_the_results": {"notes": ["Elastic constants in GPa (atoms relaxed under strains of about 1%, x along a and y in the plane of a and b): C₁₁ = 120, C₁₂ = 56.4, C₁₃ = 42.2, C₃₃ = 143, C₄₄ = 27.1.", "A polycrystal, by Hill's mean: bulk modulus 73.8 GPa, shear modulus 32.6 GPa, Young's modulus 85.1 GPa, Poisson's ratio 0.31."]}, "run_times": {"this_calculation": ["The learned potential PET-OMat, finite-difference Hessian to precondition DFT's relaxation, 4 runs (4 atoms): 9 to 10 s each on 4 vCPUs (AMD EPYC), summing to 38 s.", "VASP, vdW-DF3-opt2 relaxation in a fixed cell for the elastic constants, 4 runs (4 atoms, 320 k-points): from 26 s (2 steps) to 92 s (3 steps) on 16 vCPUs (AMD EPYC), summing to 4.0 min.", "Together these used 66 vCPU-minutes."]}}